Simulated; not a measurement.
{"formula": "C18H24N6O6S2", "space_group": "P-1", "property": "orbital make-up of the electronic states", "method": {"name": "r²SCAN+rVV10, with Löwdin's projections of the states", "program": "our DFT code", "known_error": "In our tests on 61 crystals, our DFT code and VASP agreed within 0.05 eV on a centre and 1 point on a share nine times in ten, but another choice of orbitals often changes a share by 10 to 60% of itself, and typically moves a centre by 0.1 eV, or by 0.3 for an early metal's d and 0.7 for a metal's p."}, "notes": ["Our DFT code projects the states on free atoms' orbitals, made orthogonal by Löwdin's method, and our own script averages over energy, so counts and shares are approximate.", "A shell's centre is the mean energy of the middle 80% of its filled states, over all its element's atoms, and its marks are the means around their 10% and 90% points. Its count includes its share of the bonds, so a formally empty shell has one too.", "Energies are from the valence-band top, and states are counted down to −12 eV. A shell may have gaps between its marks, so its centre is a mean and needn't be a level. Weight in a distant band can pull a mark far out, and the centre too.", "The shares of the highest filled and the lowest empty state are means over any states that are degenerate with them. Those within 0.3 eV can differ, since a flatter band nearby can outweigh that state.", "The rest of the states lies in shells that aren't named, such as most elements' outer s, or in no orbital, as between the atoms.", "The remaining notes are on the crystal's structure and ground state.", "In a crystal of molecules, the gap in r²SCAN+rVV10 was typically 35 to 45% narrower than by G₀W₀ in our tests."], "caution": "Some of these results are doubtful; see the notes after them.", "values": {"filled_shells": {"C 2p": {"electrons_per_atom": 2.7, "centre_eV": -4.59, "lower_mark_eV": -9.1, "upper_mark_eV": -0.9}, "H 1s": {"electrons_per_atom": 0.6, "centre_eV": -6.64, "lower_mark_eV": -10.1, "upper_mark_eV": -3.1}, "O 2p": {"electrons_per_atom": 4.9, "centre_eV": -3.46, "lower_mark_eV": -7.2, "upper_mark_eV": -1.4}, "N 2p": {"electrons_per_atom": 4.2, "centre_eV": -5.47, "lower_mark_eV": -9.9, "upper_mark_eV": -1.1}, "S 3p": {"electrons_per_atom": 1.4, "centre_eV": -6.76, "lower_mark_eV": -8.9, "upper_mark_eV": -4.6}}, "shares_within_0.3_eV_of_the_valence_band_top_percent": {"C 2p": 94, "O 2p": 5, "the rest": 1}, "shares_within_0.3_eV_of_the_conduction_band_bottom_percent": {"C 2p": 90, "O 2p": 4, "S 3p": 2, "the rest": 4}, "shares_of_the_highest_filled_state_percent": {"C 2p": 96, "O 2p": 4}, "shares_of_the_lowest_empty_state_percent": {"C 2p": 89, "O 2p": 4, "S 3p": 2, "the rest": 5}}, "structure": {"cell": {"a": 6.075, "b": 7.158, "c": 12.88, "alpha": 75.59, "beta": 83.11, "gamma": 84.45}, "sites": [["C", "2i", 0.017, 0.2132, 0.1043], ["C", "2i", 0.0227, 0.9728, 0.6088], ["C", "2i", 0.1794, 0.9527, 0.4307], ["C", "2i", 0.2021, 0.9255, 0.5399], ["C", "2i", 0.2711, 0.4391, 0.4315], ["C", "2i", 0.3251, 0.3832, 0.6239], ["C", "2i", 0.3432, 0.5115, 0.3252], ["C", "2i", 0.397, 0.455, 0.514], ["C", "2i", 0.4537, 0.3991, 0.7016], ["H", "2i", 0.0156, 0.9283, 0.106], ["H", "2i", 0.0409, 0.9521, 0.6937], ["H", "2i", 0.0656, 0.4875, 0.1079], ["H", "2i", 0.1171, 0.3672, 0.4533], ["H", "2i", 0.1688, 0.3151, 0.6459], ["H", "2i", 0.2471, 0.4993, 0.2619], ["H", "2i", 0.2754, 0.0068, 0.1092], ["H", "2i", 0.2799, 0.6247, 0.8939], ["H", "2i", 0.2963, 0.8741, 0.8751], ["H", "2i", 0.2997, 0.3564, 0.0654], ["H", "2i", 0.3186, 0.9167, 0.3764], ["H", "2i", 0.3592, 0.8677, 0.5712], ["O", "2i", 0.126, 0.3112, 0.8504], ["O", "2i", 0.4507, 0.0852, 0.8534], ["O", "2i", 0.4729, 0.3887, 0.9039], ["N", "2i", 0.1116, 0.0404, 0.0986], ["N", "2i", 0.1427, 0.358, 0.1014], ["N", "2i", 0.2031, 0.7593, 0.8841], ["S", "2i", 0.3695, 0.2893, 0.8378]], "relaxed_in": "r²SCAN+rVV10", "starting_structure": "a measured one from the Crystallography Open Database"}, "ground_state": {"method": "r²SCAN+rVV10", "program": "our DFT code", "energy_above_hull_meV_per_atom": 139, "magnetic_order": "none"}, "notes_on_the_results": {"notes": ["What a shell has below the lowest energy that is counted, as in the 2s bands of N, O and F, is left out, so its count can be short. That limit may run through a band here, so the marks and centres of H 1s may depend on it."]}, "run_times": {"this_property": ["Our DFT code, r²SCAN+rVV10 single point with density of states (56 atoms, 48 k-points, 360-point k-mesh for the density of states): 98 s on 16 vCPUs (AMD EPYC)."]}}